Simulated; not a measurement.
{"formula": "Ir2MnAl", "space_group": "Fm-3m", "property": "plasma frequency and Fermi velocity", "method": {"name": "r²SCAN", "program": "The DFT code and BoltzTraP2 26.3.1", "known_error": "In our tests on 28 metals, its plasma frequencies missed the measured ones by 13% in the median and were mostly too high, most of all in the magnets Fe and FeSn, at 1.7 and 2.6 times the measured."}, "notes": ["BoltzTraP2 interpolated the bands from 213 irreducible k-points. The sums over the Fermi surface are at 300 K, without spin–orbit coupling, averaged over magnetic domains. The plasma frequency is Drude's, unscreened. All electrons are taken to have one mean free path λ, which isn't calculated. Correlations that make electrons heavier are left out.", "These are the figures of the magnetic order that is given, and can change much with that order.", "The remaining notes are on the crystal's structure and ground state.", "r²SCAN can give a metal moments that are too large, or that the real one lacks, and can choose the wrong order."], "caution": "The crystal's structure or ground state is in some doubt; see the notes after the results.", "structure": {"cell": {"a": 6.032}, "sites": [["Ir", "8c", 0.25, 0.25, 0.25], ["Mn", "4a", 0, 0, 0], ["Al", "4b", 0.5, 0.5, 0.5]], "relaxed_in": "r²SCAN", "starting_structure": "a calculated one from the Materials Project"}, "values": {"plasma_frequency_eV": 4.56, "rms_fermi_velocity_1e5_m_per_s": 4.91, "resistivity_times_mean_free_path_1e-16_ohm_m2": 12.6}, "ground_state": {"method": "r²SCAN", "program": "dft", "energy_above_hull_meV_per_atom": 18, "magnetic_order": "antiferromagnetic"}, "notes_on_the_results": {"notes": ["On their own k-mesh, these sums have 0.45 states per eV and atom at the Fermi level.", "The remaining notes are on the crystal's structure and ground state.", "In its magnetic order, a distortion shifts atoms by up to 0.01 Å, which is averaged out in the structure that is given."]}, "run_times": {"this_property": ["r²SCAN single point with band energies, 3 runs (8 atoms, 864 k-points, spin-polarised): from 11 s (bands at 98 k-points) to 24 s (bands at 320 k-points) on 16 vCPUs (AMD EPYC), summing to 48 s.", "BoltzTraP2, band interpolation and Boltzmann transport, 2 runs (8 atoms, 8 bands): 7 s (213 irreducible k-points) and 8 s (98 irreducible k-points) on 4 vCPUs (Intel Xeon).", "Together these used 14 vCPU-minutes."]}}